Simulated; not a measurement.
{"formula": "Ru2CrGe", "space_group": "P4/mmm", "property": "magnetic ground state among collinear orders", "method": {"name": "r²SCAN", "program": "dft", "known_error": "On metals of V to Ni other than oxides and halides in our tests, it told rightly whether a magnet has a net moment or is an antiferromagnet in 82 of 96, made strong magnets' net moments 14% too large on average, and gave moments to 13 of 22 that have no magnetic order. Its competing phases and elements may have used any of our builds. Put on one zero, their energies agreed within 0.13 meV per atom in nine of ten, but about one magnetic run in fifty ended in another state."}, "notes": ["The moments are spins alone, and a site's is that within a sphere whose radius is about 0.4 of its atom's shortest bond.", "r²SCAN puts the magnetic metals Cr, Fe and Co too low in energy beside many of their compounds, so one that has been made can seem unstable, most of all where that element is among its competing phases.", "Plain r²SCAN's moments in the antiferromagnetic metals that we tested were about right where the measured ones are large, but 1 to 2 μB too high where those are about 2 μB or less. Plain r²SCAN also gives moments, small or large, to many metals that have no magnetic order."], "caution": "Some of these results are doubtful; see the notes after them.", "values": {"magnetic_order": "antiferromagnetic", "kind_of_order_is_decided_in_this_method": true, "net_moment_μB_per_formula_unit": 0.0, "site_moments_μB": {"Cr": [2.63, -2.63]}, "list_of_orders": [{"order": "the ground state's order (spins opposed in all of the Cr–Cr pairs at 3.02 Å and all at 4.22 Å)", "energy_meV_per_magnetic_atom": -82}, {"order": "spins opposed in all of the Cr–Cr pairs at 3.02 Å and half at 4.22 Å", "energy_meV_per_magnetic_atom": -56}, {"order": "spins opposed in none of the Cr–Cr pairs at 3.02 Å and half at 4.22 Å", "energy_meV_per_magnetic_atom": -25}, {"order": "spins opposed in half of the Cr–Cr pairs at 3.02 Å and half at 4.22 Å", "energy_meV_per_magnetic_atom": -22}, {"order": "parallel spins", "energy_meV_per_magnetic_atom": 0}]}, "structure": {"cell": {"a": 4.223, "c": 3.004}, "sites": [["Ru", "2e", 0, 0.5, 0.5], ["Cr", "1a", 0, 0, 0], ["Ge", "1c", 0.5, 0.5, 0]], "relaxed_in": "r²SCAN", "starting_structure": "a calculated one from the Open Quantum Materials Database"}, "ground_state": {"method": "r²SCAN", "program": "dft", "energy_above_hull_meV_per_atom": 105}, "notes_on_the_results": {"notes": ["By their coarse meshes of k-points, the list's energies can be several meV off.", "The crystal lies 105 meV per atom above another structure of this formula, one from the Materials Project in space group Fm-3m.", "Spins are opposed in all of the Cr–Cr pairs at 3.00 Å and in all at 4.22 Å. The spins form alternating (111) layers, 2.1 Å apart.", "This is the lowest state found from ten collinear starts. The list's distances and energies, per Cr, are from rougher runs with fewer k-points, on the structure relaxed from parallel spins. With the two compared states relaxed and with the full k-points, this state lies 85 meV per Cr below parallel spins. The list leaves out further states, from −22 up."]}}